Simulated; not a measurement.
{"formula": "Na2CrRh2Se6", "space_group": "C2/m", "property": "magnetic ground state among collinear orders", "method": {"name": "r²SCAN", "program": "dft", "known_error": "On metals of V to Ni other than oxides and halides in our tests, it told rightly whether a magnet has a net moment or is an antiferromagnet in 82 of 96, made strong magnets' net moments 14% too large on average, and gave moments to 13 of 22 that have no magnetic order. Its competing phases and elements may have used any of our builds. Put on one zero, their energies agreed within 0.13 meV per atom in nine of ten, but about one magnetic run in fifty ended in another state."}, "notes": ["The moments are spins alone, and a site's is that within a sphere whose radius is about 0.4 of its atom's shortest bond.", "A label such as Se1 counts that element's sites, in the structure's order.", "The polarisation is averaged over about 0.1 eV.", "Moments that are too large can reverse the polarisation's sign, as they do in iron.", "In our tests r²SCAN made most magnetic metals' net moments too large, a few by over half. A weak moment can be several times too large, and even a large one may not be real.", "Without a U, r²SCAN can turn an insulating sulfide or selenide with moments into a metal, as r²SCAN did GaV₄S₈ in our tests, though most such metals had no gap in HSE06 either."], "caution": "Some of these results are doubtful; see the notes after them.", "values": {"magnetic_order": "ferromagnetic", "kind_of_order_is_decided_in_this_method": false, "net_moment_μB_per_formula_unit": 2.27, "magnetisation_T": 0.11, "site_moments_μB": {"Cr": 2.88, "Rh": -0.05, "Se1": -0.1, "Se2": -0.09}, "spin_polarisation_at_fermi_level_percent": 26, "list_of_orders": [{"order": "parallel spins", "energy_meV_per_magnetic_atom": 0}, {"order": "spins opposed in none of the Cr–Cr pairs at 6.30 Å, none at 6.35 Å and all at 7.30 Å", "energy_meV_per_magnetic_atom": 6.7}, {"order": "spins opposed in none of the Cr–Cr pairs at 6.30 Å, half at 6.35 Å and all at 7.30 Å", "energy_meV_per_magnetic_atom": 10.0}, {"order": "spins opposed in none of the Cr–Cr pairs at 6.30 Å, all at 6.35 Å and all at 7.30 Å", "energy_meV_per_magnetic_atom": 11.1}, {"order": "spins opposed in all of the Cr–Cr pairs at 6.30 Å, half at 6.35 Å and none at 7.30 Å", "energy_meV_per_magnetic_atom": 12.0}]}, "structure": {"cell": {"a": 6.298, "b": 11.033, "c": 7.298, "beta": 107.08}, "sites": [["Na", "4g", 0, 0.166, 0], ["Cr", "2c", 0, 0, 0.5], ["Rh", "4h", 0, 0.334, 0.5], ["Se", "4i", 0.2721, 0, 0.302], ["Se", "8j", 0.2332, 0.1697, 0.6949]], "relaxed_in": "r²SCAN", "starting_structure": "a calculated one from the Alexandria database"}, "ground_state": {"method": "r²SCAN", "program": "dft", "energy_above_hull_meV_per_atom": 58}, "notes_on_the_results": {"notes": ["By their coarse meshes of k-points, the list's energies can be several meV off.", "The magnetic order is undecided, since the lowest states are too close to rank with confidence. One of them has opposed spins and no net moment, and the values are for another.", "This is the lowest state found from eight collinear starts. The list's distances and energies, per Cr, are from rougher runs with fewer k-points, on the structure relaxed from parallel spins. With the two compared states relaxed and with the full k-points, the best other state of short period lies 5.0 meV per Cr higher. An order that turns over less often, as with two layers up and two down, or unevenly, as with one spin in four, lies closer to parallel spins, at +3.9 meV per Cr with the full k-points, but isn't counted as the best other state. The list leaves out further states, from +11.5 up.", "The ground state's Fermi level lies about 0.2 eV below a gap of about 1.0 eV, with 1 hole between them for every 11 atoms. It isn't a half-metal: the minority spin has a gap of 1.28 eV, but the Fermi level lies 0.05 eV below it."]}}